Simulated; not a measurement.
{"material": "A free film of tetragonal (P4₂/nmc) Hf0.5Zr0.5O2 with (001) faces, 8 layers of cations thick, at its crystal's own lattice, with 2 × (H2O taken up) on each face of the cell", "series": ["A free film of tetragonal (P4₂/nmc) Hf0.5Zr0.5O2 with (001) faces, 8 layers of cations thick, at its crystal's own lattice, with both faces ended alike. What changes is the ending.", "A free film of tetragonal (P4₂/nmc) Hf0.5Zr0.5O2 with (001) faces, at its crystal's own lattice, with 2 × (H2O taken up) on each face of the cell. What changes is the thickness.", "A free film of Hf0.5Zr0.5O2 with faces that come from the fluorite cube's {100}, 8 layers of cations thick, at its crystal's own lattice, with 2 × (H2O taken up) on each face of the cell. What changes is the phase and its face."], "method": "Plane-wave PAW DFT in VASP 6.6.1, with static nuclei and a 600 eV cutoff, on a neutral periodic film of Zr8Hf8O36H8 with 14 Å of vacuum and a dipole correction. It was cut from the crystal's r²SCAN+rVV10 structure (indexed on a cell of 3.580, 3.580 and 5.181 Å at 90.0°, 90.0° and 90.0°), with a face of 5.063 × 5.063 Å at 90.0°. Hf and Zr fill alternate planes, which cross the film. Energies are on a 2×2 k-mesh that is shifted off Γ. Levels are on a 2×2 one with Γ, which can miss a band's edge, and so are HSE06's energies, as differences from r²SCAN+rVV10's. One-shot HSE06 is HSE06's energy and levels on r²SCAN+rVV10's orbitals, without self-consistency. There is no vibrational energy, substrate or electrode. The learned potential PET-MAD, with an electrostatic term of ours, relaxed 628 arrangements of a face on 1 cut of the crystal, with the inside held, and then 91 whole films. It also relaxed 29 starts made from the forms that like films take at another thickness or strain, in a smaller cell or in a like compound, or from its own with Hf and Zr exchanged. This film comes from such a start. With steps from PET-MAD, r²SCAN+rVV10 relaxed 9 structures, and this is the lowest that keeps the phase. The others ended -0.02, -0.48, -0.48, -0.49, +0.64, -0.73, -0.81 and -1.25 eV from it. One that only DFT keeps may have little or no barrier against leaving its phase. No larger cell was searched, and no other phase unless this film or a like one fell into it. Every atom was free, with no symmetry. The other functionals' values are single points on that structure and on its crystal's. By our own marks, a film keeps its phase if at most a twentieth of its middle layers' bonds break, as few are new, and as vectors they lie within 0.3 Å of the crystal's on average, and keep 40% of the differences between their lengths. A bond that moves by over 1.2 Å counts as broken.", "known_errors": ["r²SCAN+rVV10's adsorption energies of water, with no vibrations, against 10 heats measured on oxides' powders: 39% off on average (our mark is 25%), and 10 are too large in size; the changes between them are 59% off (mark 50%), and 26 of 33 go the right way. This missed our marks.", "r²SCAN+rVV10's adsorption energies of water and ammonia, with no vibrations, against 6 from thermal desorption off single faces of TiO2 and MgO: 24% off on average (our mark is 25%), and 5 are too large in size; the changes between them are 40% off (mark 50%), and 6 of 6 go the right way. This met our marks.", "r²SCAN+rVV10's surface energies with water, against 7 measured on powders: 62% off on average (our mark is 25%), and 0 are too large in size; the changes between them are 92% off (mark 50%), and 13 of 17 go the right way. This missed our marks.", "The crystals' ionisation energies in HSE06, one-shot or self-consistent, against 9 from photoemission on oxides and GaN: 7% off on average (our mark is 10%), and 3 are too large in size; the changes between them are 71% off (mark 50%), and 24 of 27 go the right way. This missed our marks.", "A search with twice the effort, from another seed, found a lower form, by over 0.02 J/m², in 3 of 34 films with an ending or moved ions that keep their phase. The largest gain was 0.09 J/m², or 8% of their mean surface energy.", "The records give the forms so found, but a film with no such start may have missed as much.", "With hydrogen on the faces, the levels depend on which of several nearly tied arrangements is lowest. In 33 of our first 94 watered films with several forms, those within 0.1 eV of each other differed by over 0.5 eV in the vacuum's step, and by up to 1.9 eV, or 30% of an ionisation energy.", "In PBEsol, Quantum ESPRESSO's energies for each area differ from VASP's by 1.1% on average, in 82 of our bare films.", "On average over the 306 of our bare Hf0.5Zr0.5O2 films that had both, one-shot HSE06 differs from self-consistent HSE06 by 0.2% in the energy for each area, +0.05 eV (+0.6%) in the ionisation energy and +0.13 eV (+2.4%) in the gap."], "doubts": ["Some of these results are doubtful; see the notes after them."], "thickness_at_the_crystal's_density_nm": 2.07, "r²SCAN+rVV10_phase": "Of the 80 bonds that its middle has as cut, it has broken 0, and it has made 0 new. As vectors they lie 0.06 Å from the crystal's, and have 87% of the differences between their lengths. The coordination there is 7.0. So it keeps its phase. It is only metastable, as another film that was found lies 1.25 eV a cell (78 meV per cation) lower in r²SCAN+rVV10, at the same lattice. Of the 80 bonds that that one's middle has as cut, it has broken 10, and it has made 0 new. As vectors they lie 0.60 Å from the crystal's, and have 158% of the differences between their lengths. The coordination there is 6.6. So it has left its phase, as it was cut. Of the compound's crystals that we calculated, each turned and strained to fit, the nearest to its middle is monoclinic (P2₁/c), with the atoms a root-mean-square 0.14 Å off, and the next is non-polar orthorhombic (Pbcn), at 0.35 Å.", "energies": {"about": "The film's energy over that of its crystal and the gases, for the area of its two faces, so it's their mean. The cell takes up 4 H2O, as free molecules at 0 K.", "surface_energy_J_per_m2": {"r²SCAN+rVV10": 0.002, "r²SCAN": -0.02, "PBEsol": -0.119, "LDA": -0.5, "one-shot HSE06": 0.122, "HSE06": 0.115}, "the_compound's_usual_phase": "monoclinic (P2₁/c)", "the_film's_energy_over_that_phase's_crystal_and_the_gases_meV_per_cation": {"r²SCAN+rVV10": 94.9, "r²SCAN": 109.6, "PBEsol": 82.9, "LDA": -15.5, "one-shot HSE06": 150.0, "HSE06": 147.3}, "its_own_crystal's_part_of_that_meV_per_cation": {"r²SCAN+rVV10": 94.5, "r²SCAN": 113.7, "PBEsol": 106.7, "LDA": 84.5, "one-shot HSE06": 125.5, "HSE06": 124.3}, "coverage": "7.80 × (H2O taken up) per nm²", "energy_of_the_change_from_the_bare_film_eV": {"for": "each (H2O taken up)", "r²SCAN+rVV10": -1.362, "r²SCAN": -1.158, "PBEsol": -1.213, "LDA": -1.767, "one-shot HSE06": -0.941, "HSE06": -0.948, "methods_agree_on_the_sign": "yes"}}, "r²SCAN+rVV10_stress": {"about": "The film's stress beyond its crystal's, as the mean of its two faces. It's positive where a face would shrink, and x is along the cell's first axis.", "surface_stress_N_per_m": {"xx": -1.63, "yy": -1.5, "xy": -0.56}}, "levels_eV": {"the_top's_vacuum_over_the_bottom's": {"r²SCAN+rVV10": -0.82, "r²SCAN": -0.83, "PBEsol": -0.78, "LDA": -0.78, "HSE06": -0.86}, "about_the_edges": "Against the vacuum beside each face. The film's own edges are its last filled and first empty levels, wherever in the film they lie. The crystal's edges are those of the bulk, placed by the mean potential at the middle layers' cations, so they leave out surface states and confinement.", "the_film's_own_edges": {"r²SCAN+rVV10": {"top": {"ionisation_energy": 5.14, "electron_affinity": 0.62}, "bottom": {"ionisation_energy": 5.97, "electron_affinity": 1.45}, "gap": 4.52}, "one-shot HSE06": {"top": {"ionisation_energy": 5.88, "electron_affinity": 0.47}, "bottom": {"ionisation_energy": 6.71, "electron_affinity": 1.3}, "gap": 5.42}, "HSE06": {"top": {"ionisation_energy": 5.83, "electron_affinity": 0.6}, "bottom": {"ionisation_energy": 6.69, "electron_affinity": 1.46}, "gap": 5.23}}, "the_crystal's_edges": {"r²SCAN+rVV10": {"top": {"ionisation_energy": 5.41, "electron_affinity": 0.6}, "bottom": {"ionisation_energy": 6.23, "electron_affinity": 1.43}, "gap": 4.81}, "one-shot HSE06": {"top": {"ionisation_energy": 6.12, "electron_affinity": 0.08}, "bottom": {"ionisation_energy": 6.94, "electron_affinity": 0.91}, "gap": 6.03}, "HSE06": {"top": {"ionisation_energy": 6.07, "electron_affinity": 0.13}, "bottom": {"ionisation_energy": 6.93, "electron_affinity": 0.99}, "gap": 5.94}}, "change_in_the_crystal's_ionisation_energy_from_the_bare_film_as_the_faces'_mean": {"r²SCAN+rVV10": -2.43, "one-shot HSE06": -2.44, "HSE06": -2.48, "methods_agree_on_the_sign": "yes"}}, "r²SCAN+rVV10_structure": {"about": "Coordinations are Hoppe's effective ones, with their weighted bond lengths. An anion's charge is Bader's, with its hydrogens'. A face's anions are those down to 1.2 Å under its outer layer of cations.", "space_group_within_0.05_A": "P1", "its_cut_leaves_two_like_faces": true, "the_crystal": {"coordination": 6.7, "bond_A": 2.15, "bader_charge_e": 2.68, "anions": ["8 O on 4 cations at 2.22 Å, -1.34 e"]}, "layers_of_cations_from_the_top": {"coordination": [6.5, 6.7, 6.8, 6.9, 7.0, 7.3, 6.6, 7.7], "bond_A": [2.15, 2.148, 2.152, 2.156, 2.16, 2.171, 2.142, 2.186], "bader_charge_e": [2.67, 2.68, 2.68, 2.68, 2.68, 2.69, 2.67, 2.7]}, "spacings_between_them_A": [2.593, 2.589, 2.586, 2.581, 2.572, 2.553, 2.554], "their_changes_from_the_crystal's_percent": [0.1, 0.0, -0.2, -0.4, -0.7, -1.4, -1.4], "each_face's_anions_and_any_foreign_ones_inside": {"top": ["1 O on 2 cations at 2.02 Å, -1.27 e", "2 O on 4 cations at 2.22 Å, -1.33 e", "2 OH on 2 cations at 2.25 Å, -0.70 e", "1 OH2 on 2 cations at 2.47 Å, -0.01 e"], "bottom": ["1 O on 3 cations at 2.12 Å, -1.33 e", "1 O on 4 cations at 2.19 Å, -1.33 e", "4 OH on 2 cations at 2.21 Å, -0.68 e"]}, "cell_A": [[5.063, 0.0, 0.0], [0.0, 5.063, 0.0], [0.0, 0.0, 36.6]], "fractional_positions": {"H": "0.7764 0.7694 0.8086; 0.2582 0.2720 0.8025; 0.9757 0.5493 0.7889; 0.4612 0.9787 0.7702; 0.4728 0.4385 0.2157; 0.9790 0.0407 0.2109; 0.7634 0.7212 0.1964; 0.2562 0.7349 0.1914", "O": "0.8338 0.6990 0.7855; 0.1712 0.3451 0.7815; 0.3201 0.8394 0.7693; 0.6808 0.2006 0.7690; 0.7553 0.7540 0.7159; 0.2440 0.2511 0.7133; 0.7502 0.2576 0.7003; 0.2506 0.7449 0.7000; 0.7471 0.7528 0.6440; 0.2485 0.2534 0.6431; 0.7512 0.2536 0.6296; 0.2441 0.7534 0.6296; 0.7487 0.7564 0.5728; 0.2464 0.2516 0.5725; 0.7487 0.2562 0.5592; 0.2463 0.7518 0.5591; 0.7450 0.7479 0.5018; 0.2497 0.2599 0.5017; 0.7501 0.2496 0.4890; 0.2446 0.7582 0.4888; 0.2410 0.2463 0.4306; 0.7540 0.7603 0.4306; 0.7408 0.2635 0.4194; 0.2544 0.7431 0.4190; 0.2667 0.2723 0.3598; 0.7305 0.7330 0.3596; 0.7648 0.2378 0.3510; 0.2334 0.7652 0.3498; 0.2283 0.2224 0.2880; 0.7855 0.7622 0.2871; 0.7220 0.2742 0.2823; 0.2918 0.7133 0.2796; 0.3314 0.3076 0.2204; 0.6863 0.6662 0.2192; 0.8410 0.1656 0.2190; 0.1798 0.7996 0.2137", "Hf": "0.9850 0.0242 0.7432; 0.0005 0.5045 0.6715; 0.9979 0.0047 0.6012; 0.9977 0.5040 0.5305; 0.9967 0.0040 0.4604; 0.9984 0.5020 0.3896; 0.9943 0.0010 0.3202; 0.0113 0.4827 0.2503", "Zr": "0.4938 0.4974 0.7423; 0.4951 0.0016 0.6723; 0.4982 0.5027 0.6012; 0.4972 0.0040 0.5306; 0.4974 0.5035 0.4597; 0.4980 0.0031 0.3899; 0.5002 0.5005 0.3198; 0.5107 0.9972 0.2501"}}, "notes_on_the_results": {"doubts": ["Any faces with which it leaves its phase are passed over, so its faces needn't be those that it has at other thicknesses.", "The lowest form with which it passes our marks differs from those of the like films of HfO2 and ZrO2.", "No barrier towards the lower film was calculated, so this one may only rest on a shoulder on the way there."]}, "run_times": ["a crystal's r²SCAN+rVV10 relaxation in VASP, with steps from PET-MAD, 6 runs (12 to 24 atoms): 246 to 776 s each on 16 vCPUs (AMD EPYC, Intel Xeon).", "a search of the faces with the learned potential PET-MAD, 5 runs (48 to 60 atoms): 256 to 548 s each on 16 vCPUs (AMD EPYC, Intel Xeon).", "a film's r²SCAN+rVV10 relaxation in VASP, with steps from PET-MAD, 14 runs (48 to 60 atoms): 887 to 2,697 s each on 16 vCPUs (AMD EPYC, Intel Xeon).", "relaxations with the learned potential PET-MAD, 9 runs (48 to 60 atoms): 50 to 214 s each on 8 vCPUs (AMD EPYC, Intel Xeon).", "a film's single points in VASP, in r²SCAN+rVV10, r²SCAN, PBEsol and the LDA, with Bader's charges by critic2, 2 runs (48 to 60 atoms): 818 to 998 s each on 16 vCPUs (AMD EPYC, Intel Xeon).", "a film's one-shot HSE06 single point in VASP, after one in r²SCAN+rVV10, 2 runs (48 to 60 atoms): 547 to 876 s each on 16 vCPUs (AMD EPYC).", "a film's HSE06 single point in VASP, after one in r²SCAN+rVV10, 2 runs (48 to 60 atoms): 5,039 to 5,690 s each on 32 vCPUs (AMD EPYC).", "a crystal's single points in VASP, in r²SCAN+rVV10, r²SCAN, PBEsol and the LDA, with Bader's charges by critic2 (12 atoms): 248 s on 8 vCPUs (AMD EPYC).", "a crystal's one-shot HSE06 single point in VASP, after one in r²SCAN+rVV10, 3 runs (12 atoms): 81 to 210 s each on 8 vCPUs (AMD EPYC, Intel Xeon).", "a crystal's HSE06 single point in VASP, after one in r²SCAN+rVV10 (12 atoms): 675 s on 16 vCPUs (Intel Xeon).", "a crystal's single points in VASP, in r²SCAN+rVV10, r²SCAN, PBEsol and the LDA, with Bader's charges by critic2, 2 runs (12 atoms): 173 to 322 s each on 16 vCPUs (AMD EPYC).", "a crystal's HSE06 single point in VASP, after one in r²SCAN+rVV10, 2 runs (12 atoms): 929 to 1,225 s each on 32 vCPUs (AMD EPYC).", "a molecule's r²SCAN+rVV10 relaxation in VASP, and its single points in the other functionals (3 atoms): 457 s on 16 vCPUs (AMD EPYC)."]}